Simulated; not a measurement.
{"formula": "Y3IrO6", "space_group": "R-3", "property": "point defect", "of": {"defect": "interstitial O"}, "method": {"name": "HSE06 supercell at one k-point, with the atoms held where r²SCAN left them after a search in PBEsol, and corrected for its size", "program": "VASP 6.6.1, with our DFT code for the band gap and the permittivities, and pydefect 0.10.1 for the correction", "known_error": "This sort of defect wasn't checked systematically, but donors' levels deeper than 0.1 eV were 0.3 eV from measured ones on average, and anion vacancies' 0.5 eV."}, "notes": ["Charges from 0 to −2 were calculated, in a supercell of 60 atoms whose images lie 9.7 Å apart. There, at one mean-value k-point, away from Γ, VASP relaxed nine defect structures with PBEsol, and then, with r²SCAN, the best at each charge that the defect held. A relaxation stops, often at its first step in the second functional, once it is predicted to gain under 4 meV more in the first or 8 meV in the second, and that gain is counted. One that runs out of steps may have up to 50 meV left. The size correction (after Kumagai and Oba) uses a static permittivity of 13.2 to 13.6 by axis.", "Each charge's spin was chosen at a k-point that splits degenerate levels, and in PBEsol unless another came close there, so a higher one may be the true one. Only its likeliest places were calculated, so a lower one may have been missed. Only the nearest neighbours are listed, so longer bonds may be left out.", "The remaining notes are on the crystal's structure and ground state.", "In our tests on compounds of Rh, Ir, Pd, Pt or Au with oxygen or a halogen, the gap in r²SCAN was typically 30 to 50% narrower than HSE06's, which may itself be too wide.", "With spin–orbit coupling a gap in r²SCAN is usually too narrow, so it needn't be nearer the real one than the gap without."], "caution": "Some of these results are doubtful; see the notes after them.", "structure": {"cell": {"a": 9.669, "c": 9.996}, "sites": [["Y", "18f", 0.0464, 0.267, 0.1865], ["Ir", "3a", 0, 0, 0], ["Ir", "3b", 0, 0, 0.5], ["O", "18f", 0.0305, 0.197, 0.8939], ["O", "18f", 0.0366, 0.2094, 0.4017]], "relaxed_in": "r²SCAN", "starting_structure": "a calculated one from the Alexandria database"}, "values": {"host_band_gap_eV": 3.85, "stable_charges": [0, -1, -2], "further_charges_may_be_stable": true, "transition_levels": [{"charges": "0/-1", "above_valence_band_eV": 0.94, "below_conduction_band_eV": 2.91}, {"charges": "-1/-2", "above_valence_band_eV": 1.01, "below_conduction_band_eV": 2.85}]}, "ground_state": {"method": "r²SCAN", "program": "our DFT code", "energy_above_hull_meV_per_atom": 78, "magnetic_order": "none"}, "notes_on_the_results": {"notes": ["VASP then ran HSE06 on three of the defect's structures and on the perfect cell, with the atoms held. Those are the states that were stable in r²SCAN or might become so, and the hybrid hasn't tested any other charge. The valence-band top is the perfect cell's highest level, moved by r²SCAN's step from its k-point to the true top, and the gap of 3.9 eV is HSE06's by our DFT code. These values leave out spin–orbit coupling, which narrows the ground state's gap by 0.21 eV.", "As the Fermi level rises through the gap, the defect's charge goes from 0 to −1, then −2. (0/−1) lies 0.94 eV above the valence-band top and 2.91 eV below the conduction-band bottom. (−1/−2) lies 1.01 eV above the valence-band top and 2.85 eV below the conduction-band bottom. No positive state was found to be stable in the gap.", "Counting from the valence-band top, the study from r²SCAN's energies, in the same gap, has (0/−1) at 1.10 eV; (−1/−2) at 1.29 eV.", "At a charge of −2, it has 4 Y at 2.25 to 2.30 Å and 5 O at 2.47 to 2.62 Å. At a charge of −1, with one unpaired electron and 90% of the atoms' spin on one Ir and one O, it has 3 Y at 2.25 Å, 1 Ir at 2.39 Å and 6 O at 2.50 to 2.67 Å. At a charge of 0, it has 1 Ir at 2.03 Å, 3 Y at 2.38 Å and 3 O at 2.41 Å.", "No run was made at a positive charge, since the search stops where PBEsol shows no level of the defect's own for more holes, so such a state isn't ruled out.", "The charge −1 is stable by only 0.04 eV, which is within this method's error, so it may not be stable at all. In such a compound of Ir, HSE06's gap may be too wide as well as too narrow, and the levels' depths err with it."]}, "run_times": {"this_property": ["Our DFT code, r²SCAN single point (20 atoms, 54 k-points): 11 s on 4 vCPUs (Intel Xeon 6975P-C).", "Our DFT code, HSE06 single point with band energies (20 atoms, 54 k-points, bands at 1 k-point): 72 s on 16 vCPUs (AMD EPYC).", "Our DFT code, r²SCAN single point with band energies (20 atoms, 81 k-points, bands at 4 k-points): 7 s on 4 vCPUs (AMD EPYC).", "Our DFT code, r²SCAN DFPT Γ-point phonons, permittivity and Born charges with their ground state (20 atoms, 54 k-points, further k-points of its own for the field's response): 2.7 min on 4 vCPUs (Intel Xeon 6975P-C).", "pydefect, finite-size charge corrections, 8 runs: 2 to 3 s each on 4 vCPUs, summing to 17 s.", "Its runs, timed or not, include those on the perfect crystal, and the semilocal search for the defect's structures."]}}